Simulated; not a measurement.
{"formula": "Na2AuInI6", "space_group": "R3", "property": "electric field gradients and quadrupole couplings", "method": {"name": "r²SCAN+rVV10", "program": "dft", "known_error": "These runs use's own PAW data, which differ from the ground state's."}, "notes": ["The gradients are for atoms at rest. Vzz is the tensor's principal value of largest size. A coupling is the size of eQVzz/h, for the isotope's tabulated quadrupole moment Q (Stone, IAEA, INDC(NDS)-0833, 2021). A site's number counts its element's sites in the structure's order.", "Spin–orbit coupling is left out, which can move the gradients at and beside Au, In and I. In our tests it moved some heavy elements' by next to nothing, and Bi's in Bi₂Se₃ by over half.", "The remaining notes are on the crystal's structure and ground state.", "In our tests on compounds of Rh, Ir, Pd, Pt or Au with oxygen or a halogen, the gap in r²SCAN+rVV10 was typically 30 to 50% narrower than HSE06's, which may itself be too wide.", "With spin–orbit coupling a gap in r²SCAN+rVV10 is usually too narrow, so it needn't be nearer the real one than the gap without."], "caution": "Some of these results are doubtful; see the notes after them.", "values": {"sites": {"Na1": {"Vzz_1e21_V_per_m2": 0.3, "asymmetry": 0.0, "isotope": "23Na", "quadrupole_coupling_size_MHz": 0.763, "highest_NQR_line_MHz": 0.381}, "Na2": {"Vzz_1e21_V_per_m2": 0.062, "asymmetry": 0.0, "isotope": "23Na", "quadrupole_coupling_size_MHz": 0.156, "highest_NQR_line_MHz": 0.078}, "Au": {"Vzz_1e21_V_per_m2": 38.7, "asymmetry": 0.0, "Vzz_axis": "along c", "isotope": "197Au", "quadrupole_coupling_size_MHz": 512, "highest_NQR_line_MHz": 256}, "In": {"Vzz_1e21_V_per_m2": 1.38, "asymmetry": 0.0, "isotope": "115In", "quadrupole_coupling_size_MHz": 25.7, "highest_NQR_line_MHz": 4.28}, "I1": {"Vzz_1e21_V_per_m2": 32.6, "asymmetry": 0.81, "isotope": "127I", "quadrupole_coupling_size_MHz": 542, "highest_NQR_line_MHz": 148}, "I2": {"Vzz_1e21_V_per_m2": 43.7, "asymmetry": 0.19, "isotope": "127I", "quadrupole_coupling_size_MHz": 728, "highest_NQR_line_MHz": 217}}}, "structure": {"cell": {"a": 7.744, "c": 20.744}, "sites": [["Na", "3a", 0, 0, 0], ["Na", "3a", 0, 0, 0.4789], ["Au", "3a", 0, 0, 0.2164], ["In", "3a", 0, 0, 0.7946], ["I", "9b", 0.0041, 0.7006, 0.8889], ["I", "9b", 0.0383, 0.3382, 0.3882]], "relaxed_in": "r²SCAN+rVV10", "starting_structure": "a calculated one from the Alexandria database"}, "ground_state": {"method": "r²SCAN+rVV10", "program": "dft", "energy_above_hull_meV_per_atom": 55, "magnetic_order": "none"}, "notes_on_the_results": {"notes": ["By Löwdin's projections in the DFT code, Au's d orbitals hold 9.86 electrons, and dxy + dx²−y² − (dxz + dyz)/2 − dz² is 0.00, with z along the axis of Vzz. These counts move charge from anions to cations, so they compare only between sites with like neighbours, and to about 0.03 electron. A positive imbalance makes Vzz more positive, but uneven p orbitals, which aren't counted, often outweigh it.", "The gradient at Au is less sure than the known error says. Those of linear gold(I) were 11 to 38% too small, and those of square-planar gold(III) up to 1.9 mm/s off, most of all where the measured one is near zero.", "Where the asymmetry is near 1, Vzz's sign and axis say little."]}, "run_times": {"this_property": ["r²SCAN+rVV10 single point with electric field gradients (10 atoms, 5×5×5 k-mesh): 36 s on 4 vCPUs (Intel Xeon).", "r²SCAN+rVV10 single point (10 atoms, 5×5×5 k-mesh): 98 s on 4 vCPUs (Intel Xeon).", "Together these used 8.9 vCPU-minutes."]}}